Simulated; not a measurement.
{"formula": "MgPd2In6", "space_group": "C2/m", "property": "optical response and colour of a metal", "method": {"name": "r²SCAN", "program": "dft", "known_error": "In our tests on 21 metals, its reflectance near 633 nm missed the measured one by 4 percentage points in the median, but by 19 to 28 in copper, TiN and AuAl₂, and in an earlier test by 38 in VN."}, "notes": ["The spectrum is that of independent particles, without local fields or spin–orbit coupling. The free electrons' damping isn't calculated, but taken as 0.1 eV. The transitions between bands are smeared by 0.1 eV, and their lifetimes, which would smooth peaks and dips, are left out.", "A reflectance is a flat surface's at normal incidence, and the colour is that of its mirror reflection in daylight. They and ε are means over polarisations. The film is free-standing and has that mean ε, and the sunlight is AM1.5G. The sphere is far smaller than the wavelength, and a value for a range is a mean over photon energy.", "The lowest plasmon is taken as the first energy at which ε₁ rises through zero with an ε₂ under 2, or under 5 if that zero is sharp. The strongest peak of energy loss can lie far higher. Over 8 eV ε₁ often grazes zero, so the plasmon can be many eV wide, and another zero could have counted. Its energy hasn't been tested against measurement."], "values": {"unscreened_plasma_energy_of_free_electrons_eV": 5.85, "least_unscreened_plasma_energy_over_polarisations_eV": 5.17, "polarisation_of_plasmon_and_onset": "in the direction in which the crystal conducts best", "lowest_plasmon_eV": 11.82, "interband_onset_eV": null, "reflectance_percent": {"450 nm": 73, "550 nm": 74, "633 nm": 75, "650 nm": 75}, "permittivity_at_633_nm": {"ε1": -20, "ε2": 25}, "interband_ε2": {"0.5 eV": 72, "0.75 eV": 70, "1 eV": 49, "1.25 eV": 41, "1.5 eV": 39, "2 eV": 23, "3 eV": 9.2, "5 eV": 4.2}, "plasmonic_quality_−ε1/ε2_at_633_nm": 0.82, "colour_CIELAB": {"L*": 89, "a*": 1, "b*": 1, "C*": 1}, "sunlight_absorbed_by_an_opaque_piece_percent": 25, "daylight_through_a_10_nm_film_percent": 18, "width_of_hyperbolic_range_eV": 0.0, "absorption_of_a_small_sphere_in_water_um2_per_um3": {"400 to 700 nm": 12, "700 to 1350 nm": 2.9}, "mean_interband_ε2_from_800_to_2500_nm": 53}, "structure": {"cell": {"a": 13.438, "b": 4.286, "c": 8.864, "beta": 128.76}, "sites": [["Mg", "2a", 0, 0, 0], ["Pd", "4i", 0.4253, 0, 0.7728], ["In", "4i", 0.0131, 0, 0.6736], ["In", "4i", 0.2643, 0, 0.3801], ["In", "4i", 0.3069, 0, 0.9483]], "relaxed_in": "r²SCAN", "starting_structure": "a calculated one from the Alexandria database"}, "ground_state": {"method": "r²SCAN", "program": "dft", "energy_above_hull_meV_per_atom": 25, "magnetic_order": "none"}, "notes_on_the_results": {"notes": ["The free electrons' plasma energy is 5.85 eV (6.9 along b, 5.3 at 16° from a and 5.2 at 55° from c). The plasmon is given for light polarised in the direction in which the crystal conducts best. With the transitions between bands, the lowest plasmon lies at 11.82 eV, where that polarisation's ε₁ rises through zero and ε₂, with the free electrons' part, is 0.65.", "For light polarised in the direction in which the crystal conducts best, the ε₂ of the transitions between bands is already over 1 at 0.3 eV, the lowest energy that is looked at, so no onset is given. A clear window, in which it stays under 1 just above the plasmon, is looked for only where the plasmon lies under 5 eV.", "At 633 nm, depending on the polarisation, the reflectance runs from 72 to 76%, a contrast of 4 points.", "The absorption of a small sphere of it in water has no strong, clear peak between 0.5 and 5 eV, but rises to 123 μm² per μm³ by 5 eV. The sphere's plasmon needs ε₁ near −3.5 and a small ε₂."]}, "run_times": {"this_property": ["r²SCAN single point with independent-particle optics (9 atoms, 300 k-points, 131 bands, k·p interpolation between the k-points): 2.9 min on 4 vCPUs (AMD EPYC)."]}}